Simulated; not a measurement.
{"formula": "HfNbMo6", "space_group": "Amm2", "property": "relaxed structure and formation energy", "method": {"name": "r²SCAN", "program": "dft", "known_error": "On alloys and other crystals with few anions or none in our tests, it missed measured formation enthalpies by 0.05 eV per atom and volumes by 1.5% on average. Its competing phases and elements may have used any of our builds. Put on one zero, their energies agreed within 0.13 meV per atom in nine of ten, but about one magnetic run in fifty ended in another state."}, "notes": ["A learned potential took the relaxation's first steps, and DFT finished it. No distortion of lower symmetry was looked for, except any that an order of spins or orbitals brings, so the crystal may be unstable against one.", "The values with spin–orbit coupling rest on a further run, with no atom moved. All the others leave it out.", "The hull is built from a list of measured and predicted phases of these elements, in the same method. Most of those were relaxed by a learned potential and then loosely by DFT, which in a few left the potential's cell as it was.", "In our tests the cohesive energies of 22 transition metals missed by 0.4 eV per atom on average, and a compound carries its elements' errors in proportion.", "The states at the Fermi level are averaged over about 0.1 eV.", "A label such as Mo1 counts that element's sites, in the structure's order.", "The formation energy is relative to hcp Hf, bcc Nb and bcc Mo.", "Our list of phases has no other structure of this formula, so none was compared."], "structure": {"cell": {"a": 4.513, "b": 6.413, "c": 9.066}, "sites": [["Hf", "2a", 0, 0, 0], ["Nb", "2b", 0.5, 0, 0.2491], ["Mo", "2a", 0, 0, 0.4999], ["Mo", "2b", 0.5, 0, 0.7505], ["Mo", "4d", 0, 0.247, 0.7501], ["Mo", "4e", 0.5, 0.2428, 0.4996]], "relaxed_in": "r²SCAN", "before_relaxation": {"source": "a calculated one from the Alexandria database", "space_group": "Amm2", "cell": {"a": 4.532, "b": 6.446, "c": 9.097}, "sites": [["Hf", "2a", 0, 0, 0], ["Nb", "2b", 0.5, 0, 0.2494], ["Mo", "2a", 0, 0, 0.5002], ["Mo", "2b", 0.5, 0, 0.7503], ["Mo", "4d", 0, 0.2469, 0.75], ["Mo", "4e", 0.5, 0.2427, 0.4998]]}}, "values": {"formation_energy_eV_per_atom": -0.053, "energy_above_hull_meV_per_atom": 54, "cohesive_energy_eV_per_atom": 5.88, "band_gap_eV": 0.0, "states_at_fermi_level_per_eV_per_atom": 0.54, "unenhanced_sommerfeld_coefficient_mJ_per_K2_per_mol_of_atoms": 1.27, "density_g_per_cm3": 10.72, "volume_Å3_per_atom": 16.4, "magnetic_order": "none", "formation_energy_with_spin_orbit_eV_per_atom": -0.056, "band_gap_with_spin_orbit_eV": 0.0, "states_at_fermi_level_with_spin_orbit_per_eV_per_atom": 0.54, "dimensions_of_bonding": 3, "is_polar": true, "nearest_neighbours_Å": {"Mo–Mo": 2.74, "Nb–Mo": 2.75, "Hf–Mo": 2.76}, "neighbours": {"Hf": "12 Mo (8 at 2.76 to 2.80 and 4 at 3.20 to 3.21 Å) and 2 Nb at 3.19 Å", "Nb": "12 Mo (8 at 2.75 to 2.80 and 4 at 3.20 to 3.21 Å) and 2 Hf at 3.19 Å", "Mo1": "10 Mo (8 at 2.74 to 2.79 and 2 at 3.20 Å), 2 Nb at 3.20 Å and 2 Hf at 3.21 Å", "Mo2": "10 Mo (6 at 2.76, 2 at 2.80 and 2 at 3.20 Å), 2 Hf at 3.20 Å and 2 Nb at 3.21 Å", "Mo3": "10 Mo (4 at 2.76 to 2.79 and 6 at 3.17 to 3.24 Å), 2 Hf at 2.76 and 2.79 Å and 2 Nb at 2.78 Å", "Mo4": "10 Mo at 2.74 to 3.30 Å, 2 Nb at 2.75 and 2.80 Å and 2 Hf at 2.80 Å"}, "lowest_mixture_of_other_formulas": [{"formula": "HfMo2", "space_group": "Fd-3m", "share_of_atoms": 0.375, "formation_energy_eV_per_atom": -0.166, "structure_is_from": "the Materials Project"}, {"formula": "NbMo3", "space_group": "Fm-3m", "share_of_atoms": 0.375, "formation_energy_eV_per_atom": -0.089, "structure_is_from": "OQMD"}, {"formula": "NbMo7", "space_group": "P4/mmm", "share_of_atoms": 0.25, "formation_energy_eV_per_atom": -0.048, "structure_is_from": "OQMD"}], "energy_above_that_mixture_meV_per_atom": 54}, "notes_on_the_results": {"notes": ["No lower state came from starting with parallel spins."]}, "run_times": {"relaxation_and_ground_state": ["The learned potential PET-MAD, first guess at the structure, which DFT may not use (8 atoms): 9 s on 4 vCPUs (AMD EPYC).", "r²SCAN single point, 5 runs (8 atoms): from 10 s (240 k-points, light settings) to 28 s (672 k-points) on 4 vCPUs (AMD EPYC), summing to 93 s.", "r²SCAN relaxation, 2 runs (8 atoms): 13 s (256 k-points, 6 steps) and 16 s (672 k-points, 4 steps) on 16 vCPUs (AMD EPYC).", "r²SCAN single point with band energies (8 atoms, 360 k-points, bands at 275 k-points): 16 s on 16 vCPUs (AMD EPYC).", "r²SCAN single point with density of states (8 atoms, 216 k-points, 1,728-point k-mesh for the density of states): 15 s on 16 vCPUs (AMD EPYC).", "r²SCAN+SOC single point with density of states (8 atoms, 216 k-points, 1,728-point k-mesh for the density of states): 47 s on 16 vCPUs (AMD EPYC).", "Together these used 35 vCPU-minutes."]}}